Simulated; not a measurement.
{"formula": "K2LiMnCl6", "space_group": "P-3m1", "property": "magnetocrystalline anisotropy and orbital moments", "method": {"name": "r²SCAN with spin–orbit coupling, by second variation with a local stand-in for r²SCAN's exchange–correlation kernel in the spins' response", "program": "dft", "known_error": "On 20 ferromagnetic metals in our tests, given their measured structures and orders, it had the measured easy direction for 15 and the anisotropy constant within a factor of two for 10, but another order can reverse its sign."}, "notes": ["These values belong to the calculated collinear order, which may well not be the real one, and another order would have others.", "The finest k-mesh has 1,944 points, with 134 empty bands and a smearing of 0.1 eV.", "The remaining notes are on the crystal's structure and ground state.", "r²SCAN+U+rVV10 can choose the wrong magnetic order, or give one to a crystal that really has none."], "caution": "The crystal's structure or ground state is in some doubt; see the notes after the results.", "structure": {"cell": {"a": 6.769, "c": 5.953}, "sites": [["K", "2d", "1/3", "2/3", 0.2749], ["Li", "1a", 0, 0, 0], ["Mn", "1b", 0, 0, 0.5], ["Cl", "6i", 0.1654, 0.8346, 0.7369]], "relaxed_in": "r²SCAN+U+rVV10 (U = 1.7 eV on Mn)", "starting_structure": "a calculated one, made by putting other elements into a structure from the Materials Project or the Crystallography Open Database and relaxing it with the learned potential PET-OMat"}, "values": {"anisotropy_constant_MJ_per_m3": null}, "ground_state": {"method": "r²SCAN+U+rVV10", "program": "dft", "energy_above_hull_meV_per_atom": 27, "magnetic_order": "ferromagnetic", "kind_of_order_is_decided_in_this_method": false}, "notes_on_the_results": {"notes": ["None of the figures below is given as a value, since it is an oxide or a halide that comes out as a metal, which is often false and then spoils the anisotropy.", "Spin–orbit coupling is added to the collinear state by second variation. In r²SCAN the spin moments within atomic spheres are Mn 3.77 μB. This calculation leaves out the U, so its moments and gap differ from the ground state's. The net spin moment gives μ₀M = 0.20 T.", "The spins come out lying in the plane at right angles to c. Along c they cost 0.0207 meV per magnetic atom more, so K = −0.0141 MJ/m³, to within about 0.0007 from the k-points and their smearing.", "Orbital moments within atomic spheres, in second variation, with the spins along c and then along a, and positive where parallel to the atom's spin: Mn −0.002 and −0.003 μB.", "The remaining notes are on the crystal's structure and ground state.", "The magnetic order is undecided, since the lowest states are too close to rank with confidence.", "The Mn ions lie on a symmetry axis and, by a rough count from the net moment, may have their d level partly filled. Uniform strains that split it led to no clearly lower state, but no run started from a Jahn–Teller distortion that alternates from ion to ion. So r²SCAN+U+rVV10 could have missed a gap that needs such a distortion, or an order of the orbitals or charges.", "The crystal comes out as a metal with its U, which suits insulators: a U favours moments, and an order of charges or orbitals that would open a gap can be missed."]}, "run_times": {"this_property": ["r²SCAN single point with force-theorem magnetic anisotropy, 2 runs (10 atoms, 243 k-points, spin-polarised): 38 s and 1.8 min (1,944-point k-mesh for the non-self-consistent bands) on 16 vCPUs (Intel Xeon).", "pymatgen, Ewald sums of magnetic dipoles: 1 s on 4 vCPUs (AMD EPYC).", "Together these used 38 vCPU-minutes."]}}